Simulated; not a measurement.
{"formula": "Cs2RbYF6", "space_group": "Fm-3m", "property": "surface energy and band edges", "of": {"face": "(3 1 1)", "termination": "half a plane of Rb, with F at 0.50 Å beneath it as cut"}, "method": {"name": "r²SCAN on a slab", "program": "dft"}, "notes": ["The cut leaves half of one plane on each side, and a face that ends in a whole plane can have very different values.", "The cut breaks 18.1 Cs–F (3.42 Å), 3.9 Rb–F (2.66 Å) and 2.6 Y–F (2.16 Å) bonds per nm², for the two new faces together.", "The slab is bare and stoichiometric. A learned potential (PET-OMat) chose its cut and starting positions, from which r²SCAN relaxed it, with its middle held.", "The remaining notes are on the crystal's structure and ground state.", "A real form can lie above another if it is made at high pressure or temperature. DFT can also misrank two forms, as r²SCAN puts rutile above anatase, and hcp Co above bcc.", "The gap of a halide in r²SCAN is typically 25 to 35% too narrow, by our tests."], "caution": "Some of these results are doubtful; see the notes after them.", "structure": {"cell": {"a": 9.652}, "sites": [["Cs", "8c", 0.25, 0.25, 0.25], ["Rb", "4a", 0, 0, 0], ["Y", "4b", 0.5, 0.5, 0.5], ["F", "24e", 0.2758, 0, 0]], "relaxed_in": "r²SCAN", "starting_structure": "a measured one from the Crystallography Open Database", "slab": {"atoms": 80, "thickness_A": 11.6, "surface_cell": {"a": 11.82, "b": 13.65, "gamma": 73.2}}}, "values": {"surface_energy_J_per_m2": null, "ionisation_energy_eV": null, "electron_affinity_eV": null}, "ground_state": {"method": "r²SCAN", "program": "dft", "energy_above_hull_meV_per_atom": 11, "magnetic_order": "none"}, "notes_on_the_results": {"notes": ["More than 3.5 Å below the face, neighbouring atoms move 0.5 Å against each other as the slab relaxes, so it may no longer be a piece of this crystal. So its figures are unreliable, and none is given as a value.", "The remaining notes are on the crystal's structure and ground state.", "The crystal lies 11 meV per atom above another structure of this formula, one from Alexandria in space group P-1."], "on_the_method": {"known_error": "None applies, since it gives no value."}}, "run_times": {"this_property": ["The learned potential PET-OMat, first guess at the structure, which DFT may not use (10 atoms): 11 s on 4 vCPUs (Intel Xeon).", "The learned potential PET-OMat, screening and relaxations of candidate slabs, 5 runs (at most 128 atoms): from 3.1 min to 7.2 min (both of those: 1 face) on 16 vCPUs, summing to 23 min.", "r²SCAN single point, 17 runs: from 17 s (20 atoms, 36 k-points) to 5.2 min (80 atoms, 32 k-points, cell with vacuum) on 16 vCPUs, summing to 27 min.", "r²SCAN single point, 6 runs (10 atoms): from 8 s (81 k-points) to 2.1 min (1,472 k-points) on 4 vCPUs (AMD EPYC), summing to 4.3 min.", "r²SCAN single point (10 atoms, 108 k-points): 6 s on 4 vCPUs (AMD EPYC).", "r²SCAN relaxation in a fixed cell, 8 runs (cell with vacuum): from 25 s (50 atoms, 4 k-points, 5 steps) to 97 s (80 atoms, 4 k-points, 7 steps) on 16 vCPUs, summing to 7.6 min.", "r²SCAN single point with band energies, 3 runs (cell with vacuum): from 76 s (90 atoms, 6 k-points, bands at 14 k-points) to 84 s (80 atoms, 6 k-points, bands at 14 k-points) on 16 vCPUs (AMD EPYC), summing to 4.0 min.", "r²SCAN single point with band energies (10 atoms, 3×3×3 k-mesh, bands at 1 k-point): 5 s on 4 vCPUs (AMD EPYC).", "HSE06 single point with band energies (10 atoms, 3×3×3 k-mesh, bands at 1 k-point): 7 s on 16 vCPUs (AMD EPYC).", "HSE06 single point (50 atoms, 4 k-points, cell with vacuum): 96 s on 16 vCPUs (AMD EPYC).", "Together these used 17 vCPU-hours.", "These runs were for 8 cuts of its faces together."]}}